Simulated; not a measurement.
{"formula": "ScZr3Sn2", "space_group": "P-4m2", "property": "orbital make-up of the electronic states", "method": {"name": "r²SCAN, with Löwdin's projections of the states", "program": "our DFT code", "known_error": "In our tests on 61 crystals, our DFT code and VASP agreed within 0.05 eV on a centre and 1 point on a share nine times in ten, but another choice of orbitals often changes a share by 10 to 60% of itself, and typically moves a centre by 0.1 eV, or by 0.3 for an early metal's d and 0.7 for a metal's p."}, "notes": ["Our DFT code projects the states on free atoms' orbitals, made orthogonal by Löwdin's method, and our own script averages over energy, so counts and shares are approximate.", "A shell's centre is the mean energy of the middle 80% of its filled states, over all its element's atoms, and its marks are the means around their 10% and 90% points. Its count includes its share of the bonds, so a formally empty shell has one too.", "Energies are from the Fermi level, and states are counted down to −17 eV. A shell may have gaps between its marks, so its centre is a mean and needn't be a level. Weight in a distant band can pull a mark far out, and the centre too.", "Densities of states are of both spins, and are converged to about 5%, except beside narrow peaks and in dips. Those at the Fermi level are averaged over about 0.1 eV, so beside a steep edge they take in its tail.", "The rest of the states lies in shells that aren't named, such as most elements' outer s, or in no orbital, as between the atoms. Most metals' empty p shells aren't projected on, so their neighbours' counts and shares take in part of that weight.", "The d shell of Sc is wide enough to take in part of the neighbours' states, so its weight in the filled states and at the Fermi level can be too high.", "These states are calculated without spin–orbit coupling, which would split Sn 5p.", "The remaining notes are on the crystal's structure and ground state.", "r²SCAN can give a metal moments that are too large, or that the real one lacks, and can choose the wrong order."], "values": {"filled_shells": {"Sc 3d": {"electrons_per_atom": 1.9, "centre_eV": -1.41, "lower_mark_eV": -4.1, "upper_mark_eV": -0.4}, "Zr 4d": {"electrons_per_atom": 3.1, "centre_eV": -1.55, "lower_mark_eV": -4.4, "upper_mark_eV": -0.4}, "Sn 5s": {"electrons_per_atom": 1.3, "centre_eV": -7.84, "lower_mark_eV": -8.6, "upper_mark_eV": -6.1}, "Sn 5p": {"electrons_per_atom": 3.2, "centre_eV": -2.55, "lower_mark_eV": -4.0, "upper_mark_eV": -1.2}}, "states_at_the_fermi_level_per_eV_per_atom": 0.5, "mean_states_per_eV_per_atom_in_ranges_from_the_fermi_level": {"−1.5 to 0 eV": 0.83, "−0.3 to 0 eV": 0.57, "0 to 0.3 eV": 0.5, "0 to 1.5 eV": 0.76}, "shares_at_the_fermi_level_percent": {"Zr 4d": 75, "Sc 3d": 13, "Sn 5p": 6, "the rest": 5}, "states_at_the_fermi_level_per_eV_per_atom_of_its_element": {"Sc 3d": 0.41, "Zr 4d": 0.75, "Sn 5s": 0.004, "Sn 5p": 0.096}}, "structure": {"cell": {"a": 4.175, "c": 7.967}, "sites": [["Sc", "1a", 0, 0, 0], ["Zr", "1b", 0.5, 0.5, 0], ["Zr", "2g", 0, 0.5, 0.3517], ["Sn", "2g", 0, 0.5, 0.7229]], "relaxed_in": "r²SCAN", "starting_structure": "a calculated one from the Alexandria database"}, "ground_state": {"method": "r²SCAN", "program": "our DFT code", "energy_above_hull_meV_per_atom": 69, "magnetic_order": "antiferromagnetic"}, "notes_on_the_results": {"notes": ["Within 1.5 eV of the Fermi level the density of states, per eV and atom and averaged over about 0.1 eV, is highest (1.72) at −1.00 eV. It stays above half of that from −1.18 to −0.53 eV. Within 1.5 eV of the Fermi level it is lowest (0.29) at −1.35 eV."]}, "run_times": {"this_property": ["Our DFT code, r²SCAN single point with density of states (24 atoms, 5×5×5 k-mesh, 648-point k-mesh for the density of states, spin-polarised): 6.1 min on 16 vCPUs (Intel Xeon)."]}}